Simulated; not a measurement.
{"formula": "Ni2FePdO6", "space_group": "R3", "property": "plasma frequency and Fermi velocity", "method": {"name": "r²SCAN+U (U = 2.4 eV on Ni and 2.5 eV on Fe)", "program": "The DFT code and BoltzTraP2 26.3.1", "known_error": "In our tests on 28 metals, its plasma frequencies missed the measured ones by 13% in the median and were mostly too high, most of all in the magnets Fe and FeSn, at 1.7 and 2.6 times the measured."}, "notes": ["BoltzTraP2 interpolated the bands from 980 irreducible k-points. The sums over the Fermi surface are at 300 K, without spin–orbit coupling. The plasma frequency is Drude's, unscreened. All electrons are taken to have one mean free path λ, which isn't calculated. Correlations that make electrons heavier are left out.", "These figures depend on the U, and this method can leave a real Mott insulator metallic.", "These are the figures of the magnetic order that is given, and can change much with that order.", "The remaining notes are on the crystal's structure and ground state.", "r²SCAN+U can choose the wrong magnetic order, or give one to a crystal that really has none."], "caution": "Some of these results are doubtful; see the notes after them.", "values": {"plasma_frequency_eV": 0.8, "rms_fermi_velocity_1e5_m_per_s": 1.24, "resistivity_times_mean_free_path_1e-16_ohm_m2": 102, "lowest_plasma_frequency_eV": 0.73, "highest_plasma_frequency_eV": 0.92, "resistivity_times_mean_free_path_along_best_axis_1e-16_ohm_m2": 80.7, "resistivity_times_mean_free_path_along_worst_axis_1e-16_ohm_m2": 117, "spin_polarisation_of_current_percent": -100}, "structure": {"cell": {"a": 5.042, "c": 13.654}, "sites": [["Ni", "3a", 0, 0, 0], ["Ni", "3a", 0, 0, 0.2986], ["Fe", "3a", 0, 0, 0.5023], ["Pd", "3a", 0, 0, 0.8018], ["O", "9b", 0.003, 0.305, 0.3977], ["O", "9b", 0.0286, 0.6658, 0.5649]], "relaxed_in": "r²SCAN+U (U = 2.4 eV on Ni and 2.5 eV on Fe)", "starting_structure": "a calculated one, made by putting other elements into a structure from the Materials Project or the Crystallography Open Database and relaxing it with the learned potential PET-OMat"}, "ground_state": {"method": "r²SCAN+U", "program": "dft", "energy_above_hull_meV_per_atom": 55, "magnetic_order": "ferrimagnetic", "kind_of_order_is_decided_in_this_method": false}, "notes_on_the_results": {"notes": ["The plasma frequency is 0.73 eV in the ab plane and 0.92 along c, with a root mean square of 0.80.", "The resistivity times λ is 117 × 10⁻¹⁶ Ω m² in the ab plane and 80.7 along c, with a harmonic mean of 102.", "The mean plasma frequency is 0.01 eV for the majority spin and 0.80 eV for the minority spin, which add in squares. In these sums the two spins have 0.00 and 0.16 states per eV and atom. With one relaxation time, the current's spin polarisation is 100%, in favour of the minority spin.", "In this method it has few carriers, whose number rests on a slight overlap of the bands, so these figures are only rough.", "The remaining notes are on the crystal's structure and ground state.", "The magnetic order is undecided, since the lowest states are too close to rank with confidence.", "Against the structure on which the magnetic orders were first compared, the lowest one's relaxation shifts atoms by up to 0.08 Å.", "The Fe ions lie on a symmetry axis and, by a rough count from the net moment, may have their d level partly filled, and no run started from a Jahn–Teller distortion that alternates from ion to ion. So r²SCAN+U could have missed a gap that needs such a distortion, or an order of the orbitals or charges.", "The crystal comes out as a metal with its U, which suits insulators: a U favours moments, and an order of charges or orbitals that would open a gap can be missed."]}, "run_times": {"this_property": ["r²SCAN+U single point with band energies, 6 runs (10 atoms, 10×10×10 k-mesh, spin-polarised): from 36 s (bands at 125 k-points) to 44 s (bands at 490 k-points) on 16 vCPUs (AMD EPYC), summing to 3.9 min.", "BoltzTraP2, band interpolation and Boltzmann transport, 3 runs (10 atoms, 6 bands): from 4 s (125 irreducible k-points) to 8 s (980 irreducible k-points) on 4 vCPUs (AMD EPYC), summing to 17 s.", "Together these used 63 vCPU-minutes."]}}